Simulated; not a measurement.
{"formula": "P", "space_group": "Cmce", "property": "point defect", "of": {"defect": "S on P's site"}, "method": {"name": "r²SCAN+rVV10 supercell at one k-point, searched from several starting structures in PBEsol, corrected for its size, and set against HSE06's band edges, with the energies of the states that are stable or nearly so from a larger supercell of 96 atoms", "program": "VASP 6.6.1, with our DFT code for the band edges and the permittivity, and pydefect 0.10.1 for the correction", "known_error": "Twenty donors' levels were 0.15 eV from measured ones on average, but the seven deeper than 0.1 eV were 0.4 off and the worst 1.4; formation energies were 0.5 eV off for Schottky and Frenkel pairs, nearly all in halides, and a like calculation of neutral oxygen vacancies was 0.8 eV off; those tests had no larger supercell and no host whose gap r²SCAN closes."}, "notes": ["Charges from +1 to −1 were calculated, in a supercell of 48 atoms whose images lie 9.9 Å apart. There, at one mean-value k-point, away from Γ, VASP relaxed eight defect structures with PBEsol, and then, with r²SCAN+rVV10, the best at each charge that the defect held. A relaxation stops, often at its first step in the second functional, once it is predicted to gain under 4 meV more in the first or 8 meV in the second, and that gain is counted. One that runs out of steps may have up to 50 meV left. The size correction (after Kumagai and Oba) uses a static permittivity of 7.0 to 13.4 by axis, from our DFT code's perturbation theory with r²SCAN. That functional gives this crystal next to no gap, so the permittivity is a rough one, from a coarse k-mesh that avoids the points of high symmetry, and with the response to a field in HSE06."], "caution": "Some of these results are doubtful; see the notes after them.", "structure": {"cell": {"a": 3.302, "b": 10.695, "c": 4.467}, "sites": [["P", "8f", 0, 0.0991, 0.0851]], "relaxed_in": "r²SCAN+rVV10", "starting_structure": "a measured one from the Crystallography Open Database"}, "values": {"host_band_gap_eV": 0.4, "stable_charges": [1, 0, -1], "transition_levels": [{"charges": "+1/0", "above_valence_band_eV": 0.01, "below_conduction_band_eV": 0.4}, {"charges": "0/-1", "above_valence_band_eV": 0.4, "below_conduction_band_eV": 0.01}], "formation_energy_with_fermi_level_at_valence_band_top_eV": {"+1": 1.38, "0": 1.39, "-1": 1.79}, "formation_energy_with_fermi_level_in_mid_gap_eV": 1.39, "growth_for_these_energies": {"favours_the_defect": "most", "chemical_potentials_from_elements_at_0_K_eV": {"S": -0.36, "P": 0.0}, "in_equilibrium_with": ["solid PS (structure by analogy)"]}, "unpaired_electrons": {"+1": 0, "0": 1, "-1": 0}}, "ground_state": {"method": "r²SCAN+rVV10", "program": "our DFT code", "energy_above_hull_meV_per_atom": 0, "magnetic_order": "none"}, "notes_on_the_results": {"notes": ["Aligned by the mean electrostatic potential, HSE06's valence-band top lies 0.24 eV below r²SCAN+rVV10's, and its conduction-band bottom 0.16 eV above r²SCAN+rVV10's, whose gap is 0.01 eV with the supercell's settings. Since its bands meet or nearly do, r²SCAN+rVV10's edges needn't be the same states as HSE06's, so whatever rests on them is rough. Unless it is said below, a deep level stays put while those edges move, so its depth changes by that edge's shift.", "With r²SCAN+rVV10, VASP also relaxed the states that are stable or nearly so in a larger supercell, of 96 atoms whose images lie 13.3 Å apart, and corrected them likewise. That changed their energies by +0.07 eV at +1, +0.01 eV at 0 and +0.08 eV at −1. The results include those changes, while the structures and any other state's energy are the first cell's. Counting from the valence-band top, the first cell alone gave (+1/0) at 0.06 eV; (0/−1) at 0.33 eV.", "At a charge of +1, it has 3 P at 2.19 to 2.36 Å, where P had 3 P at 2.21 to 2.25 Å. At a charge of 0, with one unpaired electron and 54% of the atoms' spin on one P, it has 2 P at 2.13 to 2.18 Å, where P had 3 P at 2.21 to 2.25 Å. At a charge of −1, it has 2 P at 2.14 Å, where P had 3 P at 2.21 to 2.25 Å, and lies 0.5 Å off the site.", "The level (+1/0) lies inside r²SCAN's own valence band, and would leave the gap if it moved with that edge to HSE06's. The level (0/−1) lies inside r²SCAN's own conduction band, and would leave the gap if it moved with that edge to HSE06's. The level (+1/0) lies so near the valence-band top that the charge +1 may not be stable. The level (0/−1) lies so near the conduction-band bottom that the charge −1 may not be stable. Only the nearest neighbours are listed, so longer bonds may be left out.", "The remaining notes are on the crystal's structure and ground state.", "The ground state's bands, in r²SCAN+rVV10, touch or overlap only slightly, and that functional can close a real gap."]}, "run_times": {"this_property": ["Our DFT code, r²SCAN single point, 2 runs (4 atoms): 2 s (144 k-points) and 6 s (2,646 k-points) on 4 vCPUs (AMD EPYC).", "Our DFT code, r²SCAN single point with band energies, 3 runs (4 atoms): from 3 s (576 k-points, bands at 4 k-points) to 6 s (576 k-points, bands at 429 k-points) on 4 vCPUs (AMD EPYC), summing to 12 s.", "Our DFT code, r²SCAN single point with band energies (4 atoms, 576 k-points, bands at 1,475 k-points): 5 s on 16 vCPUs (AMD EPYC).", "Our DFT code, HSE06 single point with band energies, 2 runs (4 atoms, 300 k-points): 18 s (bands at 2 k-points) and 21 s (bands at 4 k-points) on 16 vCPUs (AMD EPYC).", "Our DFT code, r²SCAN DFPT permittivity and Born charges with their ground state, stopped by an error (4 atoms, 135 k-points): 3 s on 16 vCPUs (AMD EPYC).", "Our DFT code, HSE06 DFPT permittivity and Born charges with their ground state (4 atoms, 135 k-points): 2.9 min on 16 vCPUs (AMD EPYC).", "Our DFT code, r²SCAN DFPT Γ-point phonons with their ground state (4 atoms, 135 k-points): 45 s on 4 vCPUs (AMD EPYC).", "pydefect, finite-size charge corrections, 9 runs: 2 to 3 s each on 4 vCPUs (AMD EPYC), summing to 19 s.", "Its runs, timed or not, include those on the perfect crystal, and any on an element, but not those behind its hull of competing phases."]}}